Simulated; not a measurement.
{"formula": "Mg5Ni3O8", "space_group": "R-3m", "property": "quasiparticle band gap", "method": {"name": "G₀W₀ from r²SCAN, without phonons or spin–orbit coupling, but for the values that name the coupling", "program": "VASP 6.6.1", "known_error": "In our tests on 16 magnetic insulators of 3d metals, G₀W₀ from r²SCAN missed the measured gap, mostly an optical one, by 0.35 eV on average and by 1.1 at worst, and was usually too narrow."}, "notes": ["The d orbitals of Ni are filled as in the ground state, but neither r²SCAN nor G₀W₀ has a U.", "Whether the gap is direct is judged in the zone of the magnetic cell, which is twice as large as the crystal's primitive cell and folds its bands.", "In our tests from r²SCAN on three crystals with straight Ni–O–Ni or Ni–F–Ni links, finding the basis's effect with parallel spins left the gap 0.2 to 0.35 eV too narrow.", "Excitations within a partly filled d shell can absorb light far below this gap.", "VASP gives the quasiparticle levels, in the ground state's magnetic order, and our own scripts extrapolate them in k-points and basis and interpolate them between k-points.", "The remaining notes are on the crystal's structure and ground state.", "r²SCAN+U can choose the wrong magnetic order, or give one to a crystal that really has none."], "structure": {"cell": {"a": 5.943, "c": 14.478}, "sites": [["Mg", "3a", 0, 0, 0], ["Mg", "3b", 0, 0, 0.5], ["Mg", "9d", 0.5, 0, 0.5], ["Ni", "9e", 0.5, 0, 0], ["O", "6c", 0, 0, 0.2492], ["O", "18h", 0.1658, 0.8342, 0.0842]], "relaxed_in": "r²SCAN+U (U = 2.4 eV on Ni)", "starting_structure": "a calculated one from the Alexandria database"}, "values": {"band_gap_eV": 5.32, "gap_type": "indirect, but nearly direct", "least_direct_gap_eV": 5.39, "numerical_error_eV": 0.2, "band_gap_with_spin_orbit_eV": 5.31, "band_gap_in_r²SCAN_eV": 3.02, "quasiparticle_weight_at_valence_top": 0.71, "quasiparticle_weight_at_conduction_bottom": 0.83}, "ground_state": {"method": "r²SCAN+U", "program": "our DFT code", "energy_above_hull_meV_per_atom": 8, "band_gap_eV": 4.0, "magnetic_order": "antiferromagnetic"}, "notes_on_the_results": {"notes": ["In r²SCAN+U the conduction-band bottom lies elsewhere.", "By their charge within the atoms' spheres, the states at the top are 70% Ni d and 22% O p, and those at the bottom 25% O s and 12% Ni s. At the bottom, most of the charge lies between the spheres. At the k-points that were calculated, the lowest empty level with 35% or more of its charge in d orbitals lies 0.23 eV above the bottom. It has 79% in them, with most on Ni. In r²SCAN a d level is the lowest. In these runs r²SCAN's own gap is 3.02 eV, and these two states lie 4.03 eV apart in it. The electrons' permittivity ε∞, in the RPA on r²SCAN's orbitals, is 3.7 on the finest mesh. The quasiparticles' weights Z are 0.71 at the top and 0.83 at the bottom.", "Convergence: meshes of 4 and 8 k-points, with the screening and the empty bands cut off at 100 eV, put the two edge states 5.25 eV apart. Extrapolating the mesh changes that by 0.00 eV, and extrapolating the basis by +0.07 eV. These steps are numerical, and only their sum is G₀W₀'s gap. The basis's effect was found on a coarse mesh, in the chemical cell with parallel spins, with cutoffs of up to 370 eV, and carried to these states by a fit on their orbitals. The gap's numerical error is about ±0.20 eV, mostly from the basis.", "With spin–orbit coupling and the spins along c, the gap is 5.31 eV and the lowest empty d level lies 0.23 eV above the bottom. The shifts are those of like states in self-consistent r²SCAN+U, at the edges' k-points and others near them in energy. That run has a U of 4 eV, starts from the collinear filling of the d orbitals, and tries no other."]}, "run_times": {"this_property": ["VASP, G₀W₀@r²SCAN quasiparticle energies with ground states in r²SCAN+U and r²SCAN, 2 runs (4 k-points, 100 eV screening cutoff, spin-polarised): 2.5 min (16 atoms, 416 bands) and 17 min (32 atoms, 816 bands) on 16 vCPUs.", "VASP, G₀W₀@r²SCAN quasiparticle energies with ground states in r²SCAN+U and r²SCAN, 3 runs (spin-polarised): from 11 min (16 atoms, 4 k-points, 1,472 bands, 260 eV screening cutoff) to 65 min (16 atoms, 4 k-points, 2,464 bands, 370 eV screening cutoff) on 32 vCPUs (AMD EPYC), summing to 1.9 h.", "VASP, r²SCAN+U band energies with and without spin–orbit coupling, including ground states in r²SCAN+U and r²SCAN (32 atoms, 4 k-points, spin-polarised): 24 min on 16 vCPUs (AMD EPYC).", "Together these used 71 vCPU-hours."]}}